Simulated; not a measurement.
{"formula": "Co2TiGe", "space_group": "Fm-3m", "property": "surface energy and work function", "of": {"face": "(1 1 0)", "termination": "Co2TiGe, with Co2TiGe at 2.05 Å beneath it as cut"}, "method": {"name": "r²SCAN on a slab", "program": "dft", "known_error": "In our r²SCAN tests on four faces of Fe and Ni, work functions were 0.25 to 1.0 eV too low, and Fe's mean surface energy matched measurement; other magnets' are untested."}, "notes": ["The slab was started in the crystal's magnetic order, and no other was tried at the face.", "The surface stress is rough: in our test on one face of a metal, it went from 0.8 to 1.9 N/m with the mesh and the thickness.", "The moments are sizes, for each element's outermost atoms, however deep those lie. Each is within a sphere whose radius is about 0.4 of its atom's shortest bond, so a change in that bond at the face changes the value by that alone.", "The cut breaks 16.8 Co–Co (2.90 Å), 16.8 Co–Ge (2.51 Å), 16.8 Co–Ti (2.51 Å) and 16.8 Ti–Ge (2.90 Å) bonds per nm², for the two new faces together.", "The slab is bare and stoichiometric. A learned potential (PET-OMat) chose its cut and starting positions, from which r²SCAN relaxed it. A reconstruction may have been missed, and no other thickness was tried.", "The remaining notes are on the crystal's structure and ground state.", "r²SCAN can give a metal moments that are too large, or that the real one lacks, and can choose the wrong order."], "values": {"surface_energy_J_per_m2": 2.2, "work_function_eV": 4.38, "tensile_surface_stress_averaged_over_directions_N_per_m": 3.6, "outer_atoms_move_out_from_slab_middle_A": {"Co": -0.12, "Ti": 0.02, "Ge": 0.06}, "moment_within_spheres_of_topmost_atoms_μB": {"Co": 0.95}, "their_moment_within_spheres_in_the_crystal_μB": {"Co": 1.2}}, "structure": {"cell": {"a": 5.804}, "sites": [["Co", "8c", 0.25, 0.25, 0.25], ["Ti", "4a", 0, 0, 0], ["Ge", "4b", 0.5, 0.5, 0.5]], "relaxed_in": "r²SCAN", "starting_structure": "a calculated one from the Materials Project", "slab": {"atoms": 20, "thickness_A": 10.3, "surface_cell": {"a": 4.1, "b": 5.8, "gamma": 90.0}}}, "ground_state": {"method": "r²SCAN", "program": "dft", "energy_above_hull_meV_per_atom": 0, "magnetic_order": "ferromagnetic"}, "run_times": {"this_property": ["The learned potential PET-OMat, first guess at the structure, which DFT may not use (4 atoms): 10 s on 4 vCPUs (Intel Xeon).", "The learned potential PET-OMat, screening and relaxations of candidate slabs, 3 runs (at most 96 atoms): from 16 s (1 face) to 74 s (7 faces) on 16 vCPUs, summing to 1.9 min.", "r²SCAN relaxation in a fixed cell (20 atoms, 63 k-points, spin-polarised, cell with vacuum, 4 steps): 80 s on 4 vCPUs (AMD EPYC 9R45).", "r²SCAN relaxation in a fixed cell, 4 runs (spin-polarised, cell with vacuum): from 17 s (16 atoms, 81 k-points, 4 steps) to 1.9 min (32 atoms, 54 k-points, 7 steps) on 16 vCPUs, summing to 4.6 min.", "r²SCAN single point, 4 runs (spin-polarised): from 48 s (4 atoms, 3,920 k-points) to 5.3 min (20 atoms, 140 k-points, cell with vacuum) on 4 vCPUs (Intel Xeon), summing to 10 min.", "r²SCAN single point, 6 runs (spin-polarised): from 22 s (16 atoms, 196 k-points, cell with vacuum) to 90 s (32 atoms, 100 k-points, cell with vacuum) on 16 vCPUs, summing to 6.3 min.", "Together these used 4.2 vCPU-hours.", "These runs were for 5 cuts of its faces together."]}}